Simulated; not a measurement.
{"formula": "TiS2", "space_group": "R-3m", "property": "band gap", "method": {"name": "HSE06, without phonons or spin–orbit coupling, but for the values that name the coupling", "program": "dft", "known_error": "In our tests on 27 semiconductors to which it gave under 1 eV, HSE06 missed the measured gap by 0.2 eV on average."}, "notes": ["Coordinates of k are in the reciprocal axes of the conventional cell.", "The remaining notes are on the crystal's structure and ground state.", "A crystal with this formula and space group has been made, but this one began from another, predicted structure, and needn't have the same arrangement of atoms."], "values": {"band_gap_eV": 0.58, "gap_type": "indirect", "valence_top_at": "Γ", "conduction_bottom_at": "zone-boundary point k = (0.5, 0, 0.5)", "least_direct_gap_eV": 1.15, "least_direct_gap_at": "Γ", "band_gap_with_spin_orbit_eV": 0.54}, "measured": ["Measured on TiS2 (1T, P-3m1): band gap 0.17 eV.", "Measured on TiS2 (CdI2 type, P-3m1): band gap 0.3 eV (single crystal).", "Measured on TiS2 (C6, P-3m1): optical gap 0.7 eV (298 K, Ti1+xS2, x near 0)."], "structure": {"cell": {"a": 3.411, "c": 35.03}, "sites": [["Ti", "6c", 0, 0, 0.0819], ["S", "6c", 0, 0, 0.2112], ["S", "6c", 0, 0, 0.3752]], "relaxed_in": "r²SCAN+rVV10", "starting_structure": "a calculated one from the Alexandria database"}, "ground_state": {"method": "r²SCAN+rVV10", "program": "dft", "energy_above_hull_meV_per_atom": 5, "band_gap_eV": 0.11, "magnetic_order": "none"}, "notes_on_the_results": {"notes": ["The gap with spin–orbit coupling is HSE06's, less the 0.04 eV that the coupling takes from the gap in r²SCAN on this structure.", "The remaining notes are on the crystal's structure and ground state.", "The crystal lies 5 meV per atom above another structure of this formula, one from the Materials Project in space group P-3m1."]}, "run_times": {"this_property": ["HSE06 single point with band energies (6 atoms, 128 k-points, bands at 1 k-point): 9 s on 16 vCPUs (AMD EPYC).", "HSE06 single point (6 atoms, 128 k-points): 7 s on 16 vCPUs (AMD EPYC).", "r²SCAN single point, 2 runs (6 atoms): 5 s (100 k-points) and 5 s (432 k-points) on 4 vCPUs (AMD EPYC).", "r²SCAN single point with band energies, 2 runs (6 atoms, 200 k-points): 5 s (bands at 8 k-points) and 9 s (bands at 112 k-points) on 4 vCPUs (AMD EPYC).", "r²SCAN+SOC single point with band energies (6 atoms, 128 k-points, with a search for the band edges over many further k-points): 4 s on 16 vCPUs (AMD EPYC).", "Together these used 6.9 vCPU-minutes.", "Of these, the runs added for a study of the band edges with spin–orbit coupling (methods run: r²SCAN, r²SCAN+SOC) used 2.7 vCPU-minutes.", "A calculation may also rest on runs that weren't added for it."]}}